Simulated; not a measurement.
{"formula": "Cd3ZnO4", "space_group": "Pmn2_1", "property": "Seebeck coefficient against doping and temperature", "of": {"carriers": "holes"}, "method": {"name": "Boltzmann equation at a constant relaxation time, on r²SCAN's bands with spin–orbit coupling", "program": "The DFT code and BoltzTraP2 26.3.1", "known_error": "In our tests on 18 doped crystals with gaps under 1 eV in r²SCAN, it missed 76 measured coefficients by 24 μV/K in the median, and nine in ten by under 100."}, "notes": ["BoltzTraP2 interpolated the bands from 115 k-points that symmetry leaves distinct, and misses further points near the edges by about 2 meV.", "The undoped values hang on the gap, and the coefficient above all on the assumption that electrons and holes have the same relaxation time. At 300 K they hold only for a perfect crystal, since a real one's defects can outnumber so few carriers.", "Each mass is that of one parabolic band with as many holes and the same conductivity or Seebeck coefficient. Those are of the holes alone, and count the undoped crystal's own among them.", "The values without an axis are for grains of all orientations side by side.", "While one sign of carrier conducts, the coefficient depends on how the relaxation time changes with energy, and not on its length. The second set of values has scattering in proportion to the density of states, which in doped crystals missed measurements by more, nearly always falling short, and sometimes had the wrong sign.", "Doping only moves the Fermi level in the static crystal's bands, which is crude at 10²¹ per cm³. Phonon drag and polarons are left out, and whether the crystal can be so doped or so heated isn't calculated.", "The remaining notes are on the crystal's structure and ground state.", "The gap of an oxide of Zn, Cd, In or tetravalent Sn in r²SCAN is often half the real one."], "caution": "Some of these results are doubtful; see the notes after them.", "values": {"net_doping_per_cm3": [1e+18, 1e+19, 1e+20, 1e+21], "seebeck_coefficient_microvolt_per_K": {"300 K": [561, 416, 234, 92], "600 K": [-175, 187, 330, 160], "900 K": [-136, -95, 295, 203]}, "seebeck_coefficient_with_scattering_by_density_of_states_microvolt_per_K": {"300 K": [-402, 234, 136, 46], "600 K": [-181, -282, -132, 91], "900 K": [-110, -138, -247, 12]}, "seebeck_coefficient_by_axis_microvolt_per_K": {"a": {"300 K": [550, 400, 223, 92], "600 K": [-171, 191, 323, 156], "900 K": [-134, -92, 290, 196]}, "b": {"300 K": [567, 420, 235, 89], "600 K": [-168, 200, 327, 157], "900 K": [-132, -87, 296, 198]}, "c": {"300 K": [570, 440, 250, 97], "600 K": [-189, 164, 343, 171], "900 K": [-145, -107, 300, 217]}}, "conductivity_over_relaxation_time_1e18_per_ohm_m_s": {"300 K": [0.015, 0.14, 1.4, 13], "600 K": [0.34, 0.22, 1.3, 12], "900 K": [1.5, 1.1, 1.4, 12]}, "conductivity_over_relaxation_time_by_axis_1e18_per_ohm_m_s": {"a": {"300 K": [0.018, 0.17, 1.6, 14], "600 K": [0.36, 0.24, 1.4, 13], "900 K": [1.5, 1.2, 1.5, 12]}, "b": {"300 K": [0.017, 0.16, 1.6, 15], "600 K": [0.36, 0.24, 1.5, 14], "900 K": [1.5, 1.2, 1.5, 13]}, "c": {"300 K": [0.01, 0.096, 0.98, 10], "600 K": [0.3, 0.18, 1.0, 10], "900 K": [1.3, 0.99, 1.2, 9.9]}}, "undoped_seebeck_coefficient_microvolt_per_K": {"300 K": -375, "600 K": -188, "900 K": -139}, "undoped_seebeck_coefficient_with_scattering_by_density_of_states_microvolt_per_K": {"300 K": -369, "600 K": -163, "900 K": -107}, "undoped_seebeck_coefficient_by_axis_microvolt_per_K": {"a": {"300 K": -366, "600 K": -185, "900 K": -137}, "b": {"300 K": -370, "600 K": -184, "900 K": -134}, "c": {"300 K": -391, "600 K": -199, "900 K": -147}}, "undoped_conductivity_over_relaxation_time_1e18_per_ohm_m_s": {"300 K": 0.013, "600 K": 0.42, "900 K": 1.5}, "undoped_conductivity_over_relaxation_time_by_axis_1e18_per_ohm_m_s": {"a": {"300 K": 0.015, "600 K": 0.44, "900 K": 1.6}, "b": {"300 K": 0.014, "600 K": 0.44, "900 K": 1.6}, "c": {"300 K": 0.011, "600 K": 0.37, "900 K": 1.4}}, "undoped_carriers_of_each_sign_per_cm3": {"300 K": 4.3e+16, "600 K": 1.8e+18, "900 K": 8.3e+18}, "fermi_level_below_the_valence_band_top_eV": {"300 K": [-0.11, -0.05, 0.02, 0.13], "600 K": [-0.24, -0.17, -0.04, 0.11], "900 K": [-0.33, -0.28, -0.13, 0.07]}, "conductivity_mass_in_electron_masses": {"300 K": [1.9, 2.0, 2.0, 2.2], "600 K": [2.1, 2.1, 2.2, 2.3], "900 K": [2.3, 2.3, 2.3, 2.4]}, "seebeck_mass_in_electron_masses": {"300 K": [2.5, 2.6, 2.8, 3.3], "600 K": [3.1, 3.1, 3.1, 3.4], "900 K": [3.2, 3.2, 3.2, 3.3]}, "highest_power_factor_over_relaxation_time_1e10_W_per_m_K2_s": {"300 K": 11, "600 K": 32, "900 K": 48}, "doping_at_that_power_factor_per_cm3": {"300 K": 1e+21, "600 K": 1e+21, "900 K": 1e+21}, "seebeck_coefficient_at_that_power_factor_microvolt_per_K": {"300 K": 92, "600 K": 160, "900 K": 203}, "with_a_coefficient_of_at_least_100_microvolt_per_K": {"highest_power_factor_over_relaxation_time_1e10_W_per_m_K2_s": {"300 K": 11}, "doping_at_that_power_factor_per_cm3": {"300 K": 8e+20}, "seebeck_coefficient_at_that_power_factor_microvolt_per_K": {"300 K": 100}}, "gap_of_these_bands_eV": 0.25}, "structure": {"cell": {"a": 7.052, "b": 6.117, "c": 5.57}, "sites": [["Cd", "2a", 0, 0.1581, 0], ["Cd", "4b", 0.2477, 0.3307, 0.498], ["Zn", "2a", 0, 0.8292, 0.4963], ["O", "2a", 0, 0.1361, 0.6028], ["O", "2a", 0, 0.8259, 0.1433], ["O", "4b", 0.233, 0.6771, 0.6003]], "relaxed_in": "r²SCAN", "starting_structure": "a calculated one from the Alexandria database"}, "ground_state": {"method": "r²SCAN", "program": "dft", "energy_above_hull_meV_per_atom": 62, "magnetic_order": "none"}, "notes_on_the_results": {"notes": ["The undoped crystal's own electrons and holes change the coefficient by 10 μV/K or more up to 10¹⁸ per cm³ at 300 K, up to 10¹⁹ at 600 K and up to 10²⁰ at 900 K, and the second set's often at heavier doping and lower temperature too. Those values, of which some even have their sign reversed, hang on the gap, and on giving electrons and holes the same relaxation time. r²SCAN usually makes a gap too narrow. HSE06 gives these bands a gap of 1.29 eV.", "The bands have a gap of 0.25 eV, against a gap of 0.27 eV without spin–orbit coupling.", "Within 0.3 eV of their top, the valence bands have maxima at Γ (one valley), at Γ (one valley, 0.04 eV lower) and at Γ (one valley, in one spin–orbit branch, 0.15 eV lower). Where the coupling parts the spins, a valley that is named for a point may lie beside it.", "The highest power factor is sought among the dopings of 10¹⁷ to 10²¹ per cm³ that give the coefficient the carriers' own sign, and leave the Fermi level within 0.5 eV of the gap. At 300, 600 and 900 K it is still rising at one of those limits. At 300 K its coefficient is under 100 μV/K in size, so the carriers' own conduction of heat would leave a poor thermoelectric."]}, "run_times": {"this_property": ["r²SCAN+SOC single point with band energies, 4 runs (16 atoms, 72 k-points): from 22 s (bands at 25 k-points) to 46 s (bands at 50 k-points) on 16 vCPUs (AMD EPYC), summing to 2.1 min.", "BoltzTraP2, band interpolation and Boltzmann transport (16 atoms, 22 bands, 115 irreducible k-points): 14 s on 4 vCPUs (Intel Xeon).", "BoltzTraP2, band interpolation and search for valleys (16 atoms, 22 bands, 115 irreducible k-points): 9 s on 4 vCPUs (Intel Xeon).", "Together these used 36 vCPU-minutes."]}}